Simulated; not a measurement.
{"formula": "RuSbS", "space_group": "P2_1/c", "property": "thermal expansion", "method": {"name": "the quasi-harmonic approximation to first order (Grüneisen's relation), by finite displacements in r²SCAN", "program": "The DFT code for the forces and stresses, with our own scripts for the phonons and their sums", "known_error": "In our test of r²SCAN on 31 insulators without moments, mostly simple and all bonded in three dimensions, the mean coefficient near 300 K was typically 9% from the measured one, and nine in ten were within 20%, while the seven whose axes were compared, all uniaxial, were typically 1 × 10⁻⁶/K off along an axis and 4 at worst, which a crystal that expands more may exceed."}, "notes": ["The phonons are frozen waves at 4 special wavevectors, in supercells of up to 24 atoms, with the crystal pulled and pushed by up to 0.8%.", "The modes and the stiffness are kept as at 0 K, so above 300 K a real crystal's coefficient usually rises further than these do.", "The full quasi-harmonic approximation, which lets the crystal soften as it swells and here, as a simplification, takes each frequency as a straight line in the strain, tends to overshoot in insulators.", "The listed modes are at the volume of 0 K, and their Grüneisen parameters are for pressure from all sides. A single mode's is less sure than a group's, above all at a low frequency.", "Left out are defects, melting and other changes of phase, and any anharmonicity beyond the modes' shift with strain.", "A mean coefficient is over the directions, and at one temperature unless a range is named. The bulk moduli are Reuss's bound. Those at 0 and 300 K are the static lattice's at those temperatures' volumes, so they have only the softening that comes from swelling. The modes are grouped by frequency, and their Grüneisen parameters are weighted by heat capacity. Those, the thermal pressures and any compliances are at the volume of 0 K with zero-point motion, and the mean coefficient is the thermal pressure over three times the modulus there.", "Wavevectors q are in the reciprocal axes of the conventional cell.", "The values leave out spin–orbit coupling."], "caution": "The crystal's structure or ground state is in some doubt; see the notes after the results.", "values": {"mean_linear_expansion_at_300_K_1e-6_per_K": 6.8, "expansion_by_axis_at_300_K_1e-6_per_K": {"a": 6.8, "b": 7.3, "c": 7.0}, "principal_expansions_at_300_K_1e-6_per_K": [5.9, 7.3, 7.3], "mean_linear_expansion_by_temperature_1e-6_per_K": {"100 K": 3.4, "200 K": 6.0, "300 K": 6.8, "400 K": 7.2, "500 K": 7.4, "700 K": 7.5, "1000 K": 7.6, "1300 K": 7.6}, "mean_linear_expansion_from_300_to_1000_K_1e-6_per_K": 7.4, "fully_quasi_harmonic_expansion_at_300_K_1e-6_per_K": 7.1, "mean_gruneisen_parameter_at_300_K": 1.44, "mean_frequency_by_third_of_the_modes_cm-1": {"lowest": 130, "middle": 216, "highest": 340}, "gruneisen_parameter_by_third_of_the_modes": {"lowest": 1.1, "middle": 1.8, "highest": 1.5}, "part_of_mean_expansion_by_third_of_the_modes_1e-6_per_K": {"lowest": 1.9, "middle": 2.8, "highest": 2.1}, "thermal_pressure_at_300_K_MPa_per_K": 2.9, "zero_point_swelling_percent_of_volume": 0.4, "volume_at_300_K_Å3_per_atom": 18.64, "density_at_300_K_g_per_cm3": 7.57, "static_bulk_modulus_GPa": 143, "bulk_modulus_at_0_K_GPa": 140, "bulk_modulus_at_300_K_GPa": 138, "heat_capacity_at_constant_pressure_at_300_K_J_per_K_mol_atoms": 22.5, "specific_heat_at_300_K_J_per_g_K": 0.265, "calculated_wavevectors": [{"at": "q = (0, 0, 1/2)", "percent_of_zone": 25.0, "modes_as_cm-1_and_gruneisen_parameter": [[84, 0.8], [84, 0.8], [89, 0.8], [89, 0.8], [134, 1.3], [134, 1.3], [142, 1.4], [142, 1.4], [147, 1.1], [147, 1.1], [162, 1.0], [162, 1.0], [190, 1.55], [190, 1.55], [198, 1.87], [198, 1.87], [205, 1.69], [205, 1.69], [222, 1.71], [222, 1.71], [226, 1.81], [226, 1.81], [256, 1.76], [256, 1.76], [295, 1.34], [295, 1.34], [312, 1.44], [312, 1.44], [325, 1.4], [325, 1.4], [335, 1.57], [335, 1.57], [377, 1.76], [377, 1.76], [400, 1.62], [400, 1.62]]}, {"at": "q = (1/2, 0, 1/2)", "percent_of_zone": 25.0, "modes_as_cm-1_and_gruneisen_parameter": [[102, 0.7], [102, 0.7], [106, 1.1], [106, 1.1], [129, 0.8], [129, 0.8], [138, 1.4], [138, 1.4], [151, 1.2], [151, 1.2], [157, 1.6], [157, 1.6], [183, 1.3], [183, 1.3], [204, 1.73], [204, 1.73], [208, 1.75], [208, 1.75], [220, 1.52], [220, 1.52], [227, 2.05], [227, 2.05], [248, 1.86], [248, 1.86], [296, 1.35], [296, 1.35], [303, 1.29], [303, 1.29], [322, 1.55], [322, 1.55], [338, 1.55], [338, 1.55], [380, 1.71], [380, 1.71], [402, 1.62], [402, 1.62]]}, {"at": "q = (0, 1/2, 1/2)", "percent_of_zone": 25.0, "modes_as_cm-1_and_gruneisen_parameter": [[108, 1.2], [108, 1.2], [117, 0.8], [117, 0.8], [129, 1.4], [129, 1.4], [135, 1.2], [135, 1.2], [143, 0.9], [143, 0.9], [156, 1.2], [156, 1.2], [185, 1.61], [185, 1.61], [204, 1.94], [204, 1.94], [213, 1.41], [213, 1.41], [215, 2.17], [215, 2.17], [222, 1.49], [222, 1.49], [266, 1.75], [266, 1.75], [297, 1.34], [297, 1.34], [298, 1.26], [298, 1.26], [322, 1.74], [322, 1.74], [340, 1.47], [340, 1.47], [391, 1.64], [391, 1.64], [392, 1.67], [392, 1.67]]}, {"at": "q = (1/2, 1/2, 1/2)", "percent_of_zone": 25.0, "modes_as_cm-1_and_gruneisen_parameter": [[105, 0.7], [105, 0.7], [116, 1.0], [116, 1.0], [125, 1.2], [125, 1.2], [129, 1.0], [129, 1.0], [149, 1.2], [149, 1.2], [171, 1.01], [171, 1.01], [191, 1.9], [191, 1.9], [198, 2.12], [198, 2.12], [211, 1.42], [211, 1.42], [215, 1.87], [215, 1.87], [222, 1.89], [222, 1.89], [258, 1.82], [258, 1.82], [288, 1.27], [288, 1.27], [306, 1.2], [306, 1.2], [321, 1.71], [321, 1.71], [339, 1.54], [339, 1.54], [392, 1.6], [392, 1.6], [394, 1.68], [394, 1.68]]}]}, "measured": ["Measured: density 7.76 g/cm³ (arsenopyrite type, 298 K, X-ray density)."], "structure": {"cell": {"a": 6.221, "b": 6.158, "c": 6.232, "beta": 111.59}, "sites": [["Ru", "4e", 0.204, 0.0124, 0.1974], ["Sb", "4e", 0.3506, 0.6287, 0.1291], ["S", "4e", 0.1471, 0.1321, 0.8204]], "relaxed_in": "r²SCAN", "starting_structure": "a calculated one from the Materials Project"}, "ground_state": {"method": "r²SCAN", "program": "dft", "energy_above_hull_meV_per_atom": 0, "magnetic_order": "none"}, "notes_on_the_results": {"notes": ["As a check, a set that samples the zone more coarsely (one special wavevector, in a supercell of 24 atoms) gives a mean coefficient of 6.8 × 10⁻⁶/K and a mean Grüneisen parameter of 1.44, both at 300 K. In one direction the two sets' coefficients differ by up to 0.3 × 10⁻⁶/K. Both sets were chosen by the learned potentials PET-OMAD and PET-MAD, which give 9.7 and 6.4 × 10⁻⁶/K for the mean coefficient at 300 K, on structures that the potentials relaxed and DFT didn't.", "In the coarser set of wavevectors, the Grüneisen parameters of the groups of modes differ by up to 0.09, and their mean frequencies by up to 2%.", "No mode at these wavevectors has a negative Grüneisen parameter.", "In so low a symmetry the expansion's principal directions needn't be the cell's axes. That of the lowest coefficient lies at 53° to a, 90° to b and 59° to c, and that of the highest at 37° to a, 90° to b and 31° to c. At the rate that holds at 300 K, β changes by +0.08° for each 1000 K.", "In DFT the crystal has no imaginary mode at the wavevectors that were calculated for these numbers, near the volume that zero-point motion gives it. It is stable throughout the zone in the learned potentials PET-OMAD, PET-MAD and PET-OMat, on structures that the potentials relaxed and DFT didn't.", "A separate calculation of its harmonic spectrum, by frozen waves, found no imaginary mode at its own wavevectors.", "The remaining notes are on the crystal's structure and ground state.", "Without spin–orbit coupling, a narrow gap in r²SCAN of a compound of Sb, Te, Hg or Tl can be too wide as well as too narrow."]}, "run_times": {"this_property": ["The learned potential PET-OMAD, relaxation, and quasi-harmonic phonons in supercells (12-atom unit cell): 2.3 min on 4 vCPUs (AMD EPYC).", "The learned potential PET-MAD, relaxation, and quasi-harmonic phonons in supercells (12-atom unit cell): 2.9 min on 4 vCPUs (AMD EPYC).", "The learned potential PET-OMat, relaxation, and quasi-harmonic phonons in supercells (12-atom unit cell): 2.8 min on 4 vCPUs (AMD EPYC).", "r²SCAN single point, 50 runs (12 atoms, 5×5×5 k-mesh): 12 to 19 s each on 4 vCPUs (AMD EPYC), summing to 13 min.", "r²SCAN single point, 288 runs (24 atoms): from 12 s (50 k-points) to 30 s (60 k-points) on 16 vCPUs (AMD EPYC), summing to 1.7 h.", "Together these used 28 vCPU-hours."]}}